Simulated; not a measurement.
{"formula": "K2PtF6", "space_group": "P-3m1", "property": "spin–orbit splittings at the band edges", "method": {"name": "r²SCAN with spin–orbit coupling", "program": "dft", "known_error": "In our tests on 11 semiconductors with no atom heavier than tellurium, r²SCAN's split-off energies were typically 5% under the measured ones (in Carrier and Wei, arXiv:cond-mat/0403409), while its gaps are usually too narrow, and its spin splittings have had only one test against measurement (Sakano et al., arXiv:1205.3005)."}, "notes": ["The bands, and so the gap, were made self-consistent with spin–orbit coupling, with no atom moved.", "The crystal has an inversion, which with time reversal keeps every level twofold, so no band's spins are split.", "The remaining notes are on the crystal's structure and ground state.", "In our tests on compounds of Rh, Ir, Pd, Pt or Au with oxygen or a halogen, the gap in r²SCAN was typically 30 to 50% narrower than HSE06's, which may itself be too wide.", "With spin–orbit coupling a gap in r²SCAN is usually too narrow, so it needn't be nearer the real one than the gap without."], "caution": "The crystal's structure or ground state is in some doubt; see the notes after the results.", "values": {"r²SCAN_gap_without_the_coupling_eV": 3.17, "r²SCAN_gap_with_the_coupling_eV": 2.97, "valence_top_at": "K", "conduction_bottom_at": "L", "valence_spin_splitting_meV": 0, "valence_spin_splitting_coefficient_α_eV_Å": 0, "conduction_spin_splitting_meV": 0, "conduction_spin_splitting_coefficient_α_eV_Å": 0}, "structure": {"cell": {"a": 5.771, "c": 4.57}, "sites": [["K", "2d", "1/3", "2/3", 0.284], ["Pt", "1a", 0, 0, 0], ["F", "6i", 0.1646, 0.8354, 0.7724]], "relaxed_in": "r²SCAN", "starting_structure": "a measured one from the Crystallography Open Database"}, "ground_state": {"method": "r²SCAN", "program": "dft", "energy_above_hull_meV_per_atom": 0, "magnetic_order": "none"}, "notes_on_the_results": {"notes": ["Without the coupling, the valence edge at M has three levels within 320 meV. With it, the second pair of levels there lies 591 meV lower than the first, and the third 834 meV lower. The closest fit to one threefold level has a split-off energy of 676 meV, with the reverse of the coupling's sign in p orbitals. That doesn't count as a value, since levels so far apart may be unrelated, and fit by chance.", "Without the coupling, the conduction edge isn't a threefold level that lies clear of the other bands, so it gets no split-off energy.", "The remaining notes are on the crystal's structure and ground state.", "Only estimates put some other structures of this formula higher, so one may still be lower. They rest partly on a stored DFT result in the DFT code's r²SCAN+rVV10, shifted by a fit to the scale of the DFT code's r²SCAN, and partly on a structure that a learned potential relaxed, and DFT didn't."]}, "run_times": {"this_property": ["r²SCAN+SOC single point with band energies (9 atoms, 80 k-points, with a search for the band edges over many further k-points): 7 s on 16 vCPUs (AMD EPYC)."]}}